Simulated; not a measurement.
{"material": "Fd-3m La₂Hf₂O₇(110) on Fm-3m NiSi₂(110)", "what": "A dielectric film's permittivity, and the inverse capacitance of its ideal interface, calculated in r²SCAN+rVV10", "check_against_measurements": "The interface capacitance from this method failed its check against measurements, so it is only an ideal, abrupt interface's and shouldn't be taken for a real device's. On six measured capacitors it did worse than guessing, being about 60 m²/F too low for two of amorphous Al₂O₃, for which sapphire stood in, and from 7 too low to 9 too high for the others. The permittivities were far better than guessing, but also missed the bars that were set beforehand: the static one through a few crystals with soft modes, and the electronic one narrowly.", "cell": {"method": "Both lattices are from r²SCAN+rVV10 in VASP, and the electrode is strained to fit the film. This is the pair's smallest fit, whose faces needn't be those that would grow. The learned potential PET-MAD, with D3's dispersion, relaxed 32 placings and chose the endings and how the two lie. r²SCAN+rVV10 in our DFT code then relaxed the stack to 0.01 eV/Å, within any symmetry that it nearly had, and with the electrode's last 3 Å held where that potential left it. The DFT runs have no spin. It wasn't searched for unstable modes, and nothing tests whether the two would react.", "film": {"bulk_lattice_lengths_A": [10.736, 10.736, 10.736], "atoms": 132, "thickness_between_outer_atoms_A": 23.4, "plane_at_the_interface_before_relaxing": "1 La and 1 Hf and 2 O"}, "electrode": {"bulk_lattice_lengths_A": [5.375, 5.375, 5.375], "atoms": 60, "thickness_between_outer_atoms_A": 7.8, "plane_at_the_interface_before_relaxing": "4 Ni and 8 Si", "strain_in_the_plane": "−0.1% and −0.1%"}, "shortest_distance_across": "1.69 Å, from the electrode's Si to the film's O"}, "definitions": "The permittivity is along the film's normal. For a film of thickness t, 1/C per area is t/(ε ε₀) plus this one interface's inverse capacitance, and a capacitor's other interface adds its own. t counts from where the film would begin if all its atoms had the density of its middle, and each Å by which that plane is moved into the film adds 11.29/ε m²/F. A negative value only means that the film acts thinner than t. The added oxide thickness is the same quantity in Å of SiO₂. The electrode's imperfect screening is included. A small part of that, the Fermi level's rise within its bands, was worked out from its levels outside the program. Here t counts from 2.03 Å above the electrode's highest atom. Our DFT code's own output counts t from the input's dielectric_boundary, midway between the two sides, and lacks that small part, so it prints another value.", "with_relaxed_ions": {"method": "r²SCAN+rVV10, on 4×3 k-points with 0.15 eV of Gaussian smearing. A charged sheet over the film draws in 3×10¹² electrons per cm², and the values come from a straight line through the potential's change in the film. The ions relax in its field, at 0 K, with the film free along its normal and in shear but clamped in its plane. Constant forces cancel those that the first relaxation left.", "program": "Our DFT code (PAW, 500 eV)", "known_error": "The permittivity was a median of 4% from measurements at room temperature, on 39 crystals, but four of the five measured above 30 came out 18 to 110% too high. The inverse capacitance failed its check, and in trials on about 40 stacks a thicker film, a tighter relaxation or an electrode's finer k-mesh moved it by up to 0.8 m²/F, but for one that then fell into another structure.", "warnings": ["Some of these results are doubtful; see the notes after them."], "errors_from_the_lines_bend_and_any_leak_alone": {"permittivity": 0.3, "inverse_capacitance_m2_per_F": 0.08}, "static_permittivity": 25.0, "inverse_interface_capacitance_m2_per_F": 2.0, "added_oxide_thickness_A": 0.7, "notes_on_the_results": {"warnings": ["The gate stack's results may be inaccurate because the permittivity varies by 1.4% near the middle of the film. Use a thicker film of one material."]}}, "with_frozen_ions": {"method": "r²SCAN+rVV10, on 4×3 k-points with 0.15 eV of Gaussian smearing. A charged sheet over the film draws in 3×10¹² electrons per cm², and the values come from a straight line through the potential's change in the film. The ions are frozen.", "program": "Our DFT code (PAW, 500 eV)", "known_error": "The permittivity was 5% too high on average, against 36 measured crystals. This inverse capacitance wasn't compared with measurements. A k-mesh twice as fine moved it by up to 0.3 m²/F on ten electrodes. VASP repeated it within 0.5 on five of the six stacks that had a value in both codes.", "errors_from_the_lines_bend_and_any_leak_alone": {"permittivity": 0.008, "inverse_capacitance_m2_per_F": 0.06}, "electronic_permittivity": 4.34, "inverse_interface_capacitance_m2_per_F": 5.1, "added_oxide_thickness_A": 1.7}, "bulk_crystal": {"method": "The dielectric response of the film's bulk crystal in r²SCAN+rVV10, along the film's normal, at 0 K and in a fixed cell", "program": "our DFT code", "known_error": "Against measurements, the electronic value was 5% too high on average (41 crystals). The static one was a median of 5% off (43), but up to 60% too high where a mode is soft, and over three times too high in rutile.", "pressure_at_this_lattice_GPa": 0.4, "static_permittivity": 24.9, "electronic_permittivity": 4.33}, "structure": {"about": "As relaxed above. The first 132 atoms are the film's.", "cell_in_the_plane_A": [[7.592, 0.0], [0.0, 10.736]], "symbols": "O O La Hf O O La La Hf Hf O O O O O O O O O O La La Hf Hf O O O O La La Hf Hf O O O O O O O O O O La La Hf Hf O O O O La La Hf Hf O O O O O O O O O O La La Hf Hf O O O O La La Hf Hf O O O O O O O O O O La La Hf Hf O O O O La La Hf Hf O O O O O O O O O O La La Hf Hf O O O O La La Hf Hf O O O O O O O O La Hf O O Ni Si Si Ni Si Si Ni Si Si Ni Si Si Ni Si Si Ni Si Si Ni Si Si Ni Si Si Ni Si Si Ni Si Si Ni Si Si Ni Si Si Ni Si Si Ni Si Si Ni Si Si Ni Si Si Ni Si Si Ni Si Si Ni Si Si Ni Si Si", "positions_A": "2.10 2.82 38.77; 5.49 2.82 38.77; 7.59 4.27 38.57; 3.80 3.93 38.43; 5.27 5.44 38.23; 2.32 5.44 38.23; 5.71 1.43 36.79; 1.88 1.43 36.79; 5.61 6.61 36.61; 1.99 6.61 36.61; 7.59 3.00 36.73; 3.80 0.21 36.72; 3.80 7.53 36.69; 0.00 6.18 36.98; 3.80 3.27 36.61; 0.00 10.64 36.72; 5.40 5.37 35.11; 6.06 8.13 35.29; 1.54 8.13 35.29; 2.19 5.37 35.11; 3.80 9.44 35.04; 7.59 3.93 34.65; 3.80 4.02 34.68; 7.59 9.54 34.98; 2.24 2.73 34.42; 1.58 10.77 34.43; 6.02 10.77 34.43; 5.36 2.73 34.42; 1.87 6.85 32.90; 5.72 6.85 32.90; 1.90 1.35 32.89; 5.69 1.35 32.89; 3.80 8.15 32.99; 7.59 5.46 32.89; 7.59 2.24 32.89; 3.80 0.57 32.85; 7.59 8.61 32.96; 3.80 4.98 32.89; 1.56 10.78 31.32; 2.24 2.74 31.34; 5.36 2.74 31.34; 6.03 10.78 31.32; 7.59 4.12 30.97; 3.80 9.48 31.06; 0.00 9.44 31.04; 3.80 4.07 30.99; 6.04 8.10 30.70; 5.36 5.43 30.66; 2.24 5.43 30.66; 1.56 8.10 30.70; 5.70 1.40 29.11; 1.90 1.40 29.11; 5.69 6.77 29.11; 1.91 6.77 29.11; 7.59 2.75 29.10; 3.80 10.79 29.13; 3.80 7.64 29.12; 0.00 5.92 29.11; 3.80 3.22 29.10; 0.00 10.29 29.12; 5.35 5.43 27.55; 6.03 8.12 27.55; 1.56 8.12 27.55; 2.24 5.43 27.55; 3.80 9.44 27.23; 0.00 4.08 27.19; 3.80 4.09 27.19; 0.00 9.45 27.22; 2.24 2.75 26.86; 1.56 10.80 26.87; 6.04 10.80 26.87; 5.36 2.75 26.86; 1.90 6.77 25.31; 5.70 6.77 25.31; 1.90 1.40 25.31; 5.70 1.40 25.31; 3.80 8.12 25.32; 0.00 5.42 25.30; 0.00 2.26 25.31; 3.80 0.54 25.30; 0.00 8.59 25.31; 3.80 4.95 25.30; 1.55 0.07 23.75; 2.24 2.74 23.75; 5.35 2.74 23.75; 6.04 0.07 23.75; 0.00 4.09 23.38; 3.80 9.48 23.44; 0.00 9.44 23.40; 3.80 4.08 23.39; 6.02 8.11 23.07; 5.36 5.42 23.08; 2.23 5.42 23.08; 1.57 8.11 23.07; 5.67 1.44 21.54; 1.92 1.44 21.54; 5.71 6.73 21.52; 1.89 6.73 21.52; 7.59 2.75 21.49; 3.80 10.78 21.51; 3.80 7.62 21.50; 0.00 5.92 21.55; 3.80 3.24 21.49; 0.00 10.25 21.48; 5.36 5.42 19.98; 6.04 8.09 19.94; 1.55 8.09 19.94; 2.23 5.42 19.98; 3.80 9.27 19.72; 0.00 4.09 19.48; 3.80 4.16 19.50; 0.00 9.36 19.61; 2.23 2.77 19.27; 1.62 10.78 19.35; 5.98 10.78 19.35; 5.37 2.77 19.27; 1.93 6.69 17.60; 5.67 6.69 17.60; 1.82 1.33 17.88; 5.77 1.33 17.88; 3.80 8.25 17.64; 0.00 5.54 17.76; 0.00 2.19 17.73; 3.80 1.01 17.45; 0.00 8.54 17.66; 3.80 5.18 17.74; 1.53 10.59 16.54; 6.07 10.59 16.54; 3.80 9.82 15.90; 0.00 9.47 15.86; 6.04 7.99 15.34; 1.56 7.99 15.34; 3.80 0.92 6.12; 5.70 10.23 6.00; 5.70 7.71 6.00; 5.70 8.97 8.04; 3.80 7.63 7.91; 3.80 10.31 7.91; 3.80 0.88 9.83; 5.70 10.27 9.90; 5.69 7.65 9.91; 5.70 8.93 11.85; 3.80 7.61 11.84; 3.80 10.30 11.78; 3.80 1.06 13.48; 5.73 10.55 13.55; 5.71 7.41 13.79; 3.80 6.29 6.12; 5.70 4.86 6.00; 5.70 2.34 6.00; 5.70 3.60 8.04; 3.80 2.26 7.91; 3.80 4.94 7.91; 3.80 6.33 9.82; 5.69 5.00 9.84; 5.69 2.22 9.84; 5.69 3.62 11.65; 3.80 2.32 11.68; 3.80 4.94 11.72; 3.80 6.17 13.58; 5.67 4.83 13.72; 5.68 2.36 13.69; 0.00 0.92 6.12; 1.90 10.23 6.00; 1.90 7.71 6.00; 1.90 8.97 8.04; 0.00 7.63 7.91; 0.00 10.31 7.91; 0.00 0.89 9.84; 1.90 10.27 9.90; 1.90 7.65 9.91; 1.89 8.93 11.85; 0.00 7.60 11.90; 0.00 10.31 11.76; 0.00 1.08 13.49; 1.86 10.55 13.55; 1.89 7.41 13.79; 0.00 6.29 6.12; 1.90 4.86 6.00; 1.90 2.34 6.00; 1.90 3.60 8.04; 0.00 2.26 7.91; 0.00 4.94 7.91; 0.00 6.33 9.85; 1.90 5.00 9.84; 1.90 2.22 9.84; 1.91 3.62 11.65; 0.00 2.32 11.68; 0.00 4.89 11.67; 0.00 6.04 13.53; 1.92 4.83 13.72; 1.91 2.36 13.69"}, "run_times": ["structure search with the learned potential PET-MAD and D3 (192 atoms): 531 s on 16 vCPUs (AMD EPYC).", "r²SCAN+rVV10 relaxation of the stack in our DFT code, with no result: 288 s on 16 vCPUs (AMD EPYC).", "r²SCAN+rVV10 relaxation of the stack in our DFT code (192 atoms): 820 s on 32 vCPUs (AMD EPYC).", "r²SCAN+rVV10 gating of the stack with frozen ions in our DFT code (192 atoms): 1,024 s on 32 vCPUs (AMD EPYC).", "r²SCAN+rVV10 gating of the stack with relaxed ions in our DFT code (192 atoms): 3,632 s on 60 vCPUs (Intel Xeon).", "r²SCAN+rVV10 dielectric response of the bulk crystal in our DFT code (22 atoms): 177 s on 16 vCPUs (AMD EPYC)."]}